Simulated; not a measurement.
{"formula": "CaSc3Pd4", "space_group": "P4/mmm", "property": "electric field gradients and quadrupole couplings", "method": {"name": "r²SCAN", "program": "our DFT code", "known_error": "In our tests on 74 crystals, 83 quadrupole couplings of various elements lay typically 10% from the measured ones, and within 25% four times in five, though small ones can be far off."}, "notes": ["The gradients are for atoms at rest. Vzz is the tensor's principal value of largest size. A coupling is the size of eQVzz/h, for the isotope's tabulated quadrupole moment Q (Stone, IAEA, INDC(NDS)-0833, 2021). A site's number counts its element's sites in the structure's order."], "caution": "Some of these results are doubtful; see the notes after them.", "structure": {"cell": {"a": 3.325, "c": 13.632}, "sites": [["Ca", "1a", 0, 0, 0], ["Sc", "1b", 0, 0, 0.5], ["Sc", "2g", 0, 0, 0.2594], ["Pd", "2h", 0.5, 0.5, 0.1538], ["Pd", "2h", 0.5, 0.5, 0.3838]], "relaxed_in": "r²SCAN", "starting_structure": "a guess, made by putting other elements into another crystal's structure, and relaxing or resizing it with learned potentials"}, "values": {"sites": {"Ca": {"Vzz_1e21_V_per_m2": -2.64, "asymmetry": 0.0, "isotope": "43Ca", "quadrupole_coupling_size_MHz": 2.6, "highest_NQR_line_MHz": 0.558}, "Sc1": {"Vzz_1e21_V_per_m2": 0.76, "asymmetry": 0.0, "Vzz_axis": "along c", "isotope": "45Sc", "quadrupole_coupling_size_MHz": 4.02, "highest_NQR_line_MHz": 0.862}, "Sc2": {"Vzz_1e21_V_per_m2": 0.58, "asymmetry": 0.0, "Vzz_axis": "along c", "isotope": "45Sc", "quadrupole_coupling_size_MHz": 3.09, "highest_NQR_line_MHz": 0.661}, "Pd1": {"Vzz_1e21_V_per_m2": -2.3, "asymmetry": 0.0, "isotope": "105Pd", "quadrupole_coupling_size_MHz": 36.7, "highest_NQR_line_MHz": 11.0}, "Pd2": {"Vzz_1e21_V_per_m2": -1.73, "asymmetry": 0.0, "isotope": "105Pd", "quadrupole_coupling_size_MHz": 27.6, "highest_NQR_line_MHz": 8.29}}}, "ground_state": {"method": "r²SCAN", "program": "our DFT code", "energy_above_hull_meV_per_atom": 0, "magnetic_order": "none"}, "notes_on_the_results": {"notes": ["At Sc1, a coarser mesh of k-points changes the gradient by 21%.", "The gradient at Pd1 and Pd2 is what is left of large parts that cancel. In our repeats of gradients over 0.3 × 10²¹ V/m² that passed our other checks, our DFT code's and VASP's sizes differed by over a quarter at 3 of 36 sites of Pd and 12 of 55 of Pt.", "At Ca, Pd1 and Pd2, a coarser mesh of k-points may change the gradient by up to a quarter, or by 0.04 × 10²¹ V/m² where it is small."]}, "run_times": {"this_property": ["Our DFT code, r²SCAN single point with electric field gradients (8 atoms, 2,592 k-points): 16 s on 16 vCPUs (AMD EPYC).", "Our DFT code, r²SCAN single point with electric field gradients (8 atoms, 1,200 k-points): 27 s on 4 vCPUs (AMD EPYC).", "Together these used 6.1 vCPU-minutes."]}}